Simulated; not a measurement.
{"formula": "C26H37ClO6SSi", "space_group": "P1", "property": "electric field gradients and quadrupole couplings", "method": {"name": "r²SCAN+rVV10", "program": "dft", "known_error": "In our tests on 74 crystals, 83 quadrupole couplings of various elements lay typically 10% from the measured ones, and within 25% four times in five, though small ones can be far off."}, "notes": ["The gradients are for atoms at rest. Vzz is the tensor's principal value of largest size. A coupling is the size of eQVzz/h, for the isotope's tabulated quadrupole moment Q (Stone, IAEA, INDC(NDS)-0833, 2021). A site's number counts its element's sites in the structure's order.", "Our tests had no ²H. Where water or a CH₃, NH₃ or NH₄ group turns, a measured coupling is an average, and can be far smaller.", "The remaining notes are on the crystal's structure and ground state.", "In a crystal of molecules, the gap in r²SCAN+rVV10 was typically 35 to 45% narrower than by G₀W₀ in our tests."], "caution": "Some of these results are doubtful; see the notes after them.", "structure": {"cell": {"a": 8.105, "b": 8.326, "c": 10.372, "alpha": 95.05, "beta": 109.64, "gamma": 91.38}, "sites": [["H", "1a", 0, 0, 0], ["H", "1a", -0.0199, 0.0014, 0.3726], ["H", "1a", 0.0133, 0.9143, 0.6055], ["H", "1a", 0.048, 0.6495, 0.6397], ["H", "1a", 0.0525, 0.4663, 0.8261], ["H", "1a", 0.0881, 0.5713, 0.4893], ["H", "1a", 0.0989, 0.2611, 0.8083], ["H", "1a", 0.1647, 0.7843, 0.2836], ["H", "1a", 0.1829, 0.8239, 0.1267], ["H", "1a", 0.2243, 0.1458, 0.2529], ["H", "1a", 0.2594, 0.4449, 0.703], ["H", "1a", 0.2398, 0.8664, 0.5148], ["H", "1a", 0.3103, 0.0667, 0.7182], ["H", "1a", 0.3352, 0.2394, 0.0651], ["H", "1a", 0.3737, -0.0224, 0.4464], ["H", "1a", 0.4206, 0.2282, 0.3825], ["H", "1a", 0.4691, 0.8843, 0.5975], ["H", "1a", 0.4692, 0.7869, 0.323], ["H", "1a", 0.4673, 0.6356, 0.7793], ["H", "1a", 0.5121, 0.3048, 0.7573], ["H", "1a", 0.5315, 0.3014, 0.1995], ["H", "1a", 0.546, 0.2562, 0.5997], ["H", "1a", 0.6215, 0.1296, 0.7329], ["H", "1a", 0.7017, 0.6423, 0.6755], ["H", "1a", 0.6778, 0.0934, 0.3123], ["H", "1a", 0.7494, 0.258, 0.4414], ["H", "1a", 0.7681, 0.9876, 0.1072], ["H", "1a", 0.7748, 0.4015, 0.0655], ["H", "1a", 0.7692, 0.2123, 0.9683], ["H", "1a", 0.7932, 0.892, 0.4945], ["H", "1a", 0.8219, 0.2498, 0.2984], ["H", "1a", 0.8358, 0.393, 0.9154], ["H", "1a", 0.862, 0.0555, 0.6238], ["H", "1a", 0.8918, 0.5136, 0.516], ["H", "1a", 0.8987, 0.3289, 0.7014], ["H", "1a", 0.9712, 0.8205, 0.7906], ["H", "1a", 0.9473, 0.6122, 0.0563], ["Si", "1a", 0.15, 0.2229, 0.5316], ["C", "1a", 0.0326, 0.5417, 0.5674], ["C", "1a", 0.039, 0.3613, 0.751], ["C", "1a", 0.0756, 0.5874, 0.1249], ["C", "1a", 0.1231, 0.402, 0.6451], ["C", "1a", 0.1183, 0.4354, 0.146], ["C", "1a", 0.1975, 0.7298, 0.1957], ["C", "1a", 0.2868, 0.2545, 0.3215], ["C", "1a", 0.2983, 0.3906, 0.2353], ["C", "1a", 0.3395, 0.1036, 0.6284], ["C", "1a", 0.3556, 0.9495, 0.542], ["C", "1a", 0.3905, 0.6877, 0.2515], ["C", "1a", 0.4, 0.5385, 0.3279], ["C", "1a", 0.4026, 0.341, 0.1396], ["C", "1a", 0.4324, 0.4769, 0.0621], ["C", "1a", 0.4772, 0.6473, 0.1421], ["C", "1a", 0.5141, 0.2049, 0.6825], ["C", "1a", 0.5859, 0.7116, 0.8281], ["C", "1a", 0.6081, 0.8081, 0.9501], ["C", "1a", 0.7179, 0.7163, 0.7708], ["C", "1a", 0.7564, 0.9119, 0.0137], ["C", "1a", 0.7903, 0.1763, 0.3704], ["C", "1a", 0.8375, 0.33, 0.0038], ["C", "1a", 0.8675, 0.8181, 0.834], ["C", "1a", 0.8855, 0.9174, 0.9536], ["C", "1a", 0.902, -0.0192, 0.5486], ["C", "1a", 0.9476, 0.0836, 0.4488], ["O", "1a", 0.0128, 0.3017, 0.0859], ["O", "1a", 0.1907, 0.3069, 0.4055], ["O", "1a", 0.2733, 0.7657, 0.9158], ["O", "1a", 0.4371, 0.4547, 0.9469], ["O", "1a", 0.4622, 0.9577, 0.111], ["O", "1a", 0.4862, 0.5369, 0.4478], ["S", "1a", 0.4399, 0.8087, 0.0225], ["Cl", "1a", 0.71, 0.6466, 0.2334]], "relaxed_in": "r²SCAN+rVV10", "starting_structure": "a measured one from the Crystallography Open Database"}, "values": {"sites": {"H1": {"Vzz_1e21_V_per_m2": 2.84, "asymmetry": 0.05, "isotope": "2H", "quadrupole_coupling_size_MHz": 0.196, "highest_NQR_line_MHz": 0.15}, "H2": {"Vzz_1e21_V_per_m2": 2.69, "asymmetry": 0.05, "isotope": "2H", "quadrupole_coupling_size_MHz": 0.186, "highest_NQR_line_MHz": 0.142}, "H3": {"Vzz_1e21_V_per_m2": 2.81, "asymmetry": 0.04, "isotope": "2H", "quadrupole_coupling_size_MHz": 0.194, "highest_NQR_line_MHz": 0.147}, "H4": {"Vzz_1e21_V_per_m2": 2.81, "asymmetry": 0.02, "isotope": "2H", "quadrupole_coupling_size_MHz": 0.194, "highest_NQR_line_MHz": 0.147}, "H5": {"Vzz_1e21_V_per_m2": 2.73, "asymmetry": 0.02, "isotope": "2H", "quadrupole_coupling_size_MHz": 0.188, "highest_NQR_line_MHz": 0.142}, "H6": {"Vzz_1e21_V_per_m2": 2.81, "asymmetry": 0.02, "isotope": "2H", "quadrupole_coupling_size_MHz": 0.194, "highest_NQR_line_MHz": 0.146}, "H7": {"Vzz_1e21_V_per_m2": 2.8, "asymmetry": 0.03, "isotope": "2H", "quadrupole_coupling_size_MHz": 0.194, "highest_NQR_line_MHz": 0.146}, "H8": {"Vzz_1e21_V_per_m2": 2.68, "asymmetry": 0.03, "isotope": "2H", "quadrupole_coupling_size_MHz": 0.185, "highest_NQR_line_MHz": 0.14}, "H9": {"Vzz_1e21_V_per_m2": 2.75, "asymmetry": 0.04, "isotope": "2H", "quadrupole_coupling_size_MHz": 0.19, "highest_NQR_line_MHz": 0.144}, "H10": {"Vzz_1e21_V_per_m2": 2.64, "asymmetry": 0.08, "isotope": "2H", "quadrupole_coupling_size_MHz": 0.182, "highest_NQR_line_MHz": 0.14}, "H11": {"Vzz_1e21_V_per_m2": 2.73, "asymmetry": 0.03, "isotope": "2H", "quadrupole_coupling_size_MHz": 0.189, "highest_NQR_line_MHz": 0.143}, "H12": {"Vzz_1e21_V_per_m2": 2.81, "asymmetry": 0.03, "isotope": "2H", "quadrupole_coupling_size_MHz": 0.194, "highest_NQR_line_MHz": 0.147}, "H13": {"Vzz_1e21_V_per_m2": 2.7, "asymmetry": 0.04, "isotope": "2H", "quadrupole_coupling_size_MHz": 0.187, "highest_NQR_line_MHz": 0.142}, "H14": {"Vzz_1e21_V_per_m2": 2.72, "asymmetry": 0.04, "isotope": "2H", "quadrupole_coupling_size_MHz": 0.188, "highest_NQR_line_MHz": 0.143}, "H15": {"Vzz_1e21_V_per_m2": 2.8, "asymmetry": 0.04, "isotope": "2H", "quadrupole_coupling_size_MHz": 0.194, "highest_NQR_line_MHz": 0.147}, "H16": {"Vzz_1e21_V_per_m2": 2.64, "asymmetry": 0.08, "isotope": "2H", "quadrupole_coupling_size_MHz": 0.183, "highest_NQR_line_MHz": 0.141}, "H17": {"Vzz_1e21_V_per_m2": 2.76, "asymmetry": 0.02, "isotope": "2H", "quadrupole_coupling_size_MHz": 0.191, "highest_NQR_line_MHz": 0.144}, "H18": {"Vzz_1e21_V_per_m2": 2.69, "asymmetry": 0.04, "isotope": "2H", "quadrupole_coupling_size_MHz": 0.186, "highest_NQR_line_MHz": 0.141}, "H19": {"Vzz_1e21_V_per_m2": 2.88, "asymmetry": 0.05, "isotope": "2H", "quadrupole_coupling_size_MHz": 0.199, "highest_NQR_line_MHz": 0.152}, "H20": {"Vzz_1e21_V_per_m2": 2.78, "asymmetry": 0.03, "isotope": "2H", "quadrupole_coupling_size_MHz": 0.192, "highest_NQR_line_MHz": 0.146}, "H21": {"Vzz_1e21_V_per_m2": 2.66, "asymmetry": 0.04, "isotope": "2H", "quadrupole_coupling_size_MHz": 0.184, "highest_NQR_line_MHz": 0.139}, "H22": {"Vzz_1e21_V_per_m2": 2.79, "asymmetry": 0.04, "isotope": "2H", "quadrupole_coupling_size_MHz": 0.193, "highest_NQR_line_MHz": 0.146}, "H23": {"Vzz_1e21_V_per_m2": 2.76, "asymmetry": 0.02, "isotope": "2H", "quadrupole_coupling_size_MHz": 0.19, "highest_NQR_line_MHz": 0.144}, "H24": {"Vzz_1e21_V_per_m2": 2.81, "asymmetry": 0.06, "isotope": "2H", "quadrupole_coupling_size_MHz": 0.194, "highest_NQR_line_MHz": 0.149}, "H25": {"Vzz_1e21_V_per_m2": 2.7, "asymmetry": 0.03, "isotope": "2H", "quadrupole_coupling_size_MHz": 0.187, "highest_NQR_line_MHz": 0.141}, "H26": {"Vzz_1e21_V_per_m2": 2.76, "asymmetry": 0.03, "isotope": "2H", "quadrupole_coupling_size_MHz": 0.191, "highest_NQR_line_MHz": 0.145}, "H27": {"Vzz_1e21_V_per_m2": 2.84, "asymmetry": 0.05, "isotope": "2H", "quadrupole_coupling_size_MHz": 0.196, "highest_NQR_line_MHz": 0.15}, "H28": {"Vzz_1e21_V_per_m2": 2.74, "asymmetry": 0.08, "isotope": "2H", "quadrupole_coupling_size_MHz": 0.189, "highest_NQR_line_MHz": 0.145}, "H29": {"Vzz_1e21_V_per_m2": 2.81, "asymmetry": 0.09, "isotope": "2H", "quadrupole_coupling_size_MHz": 0.194, "highest_NQR_line_MHz": 0.15}, "H30": {"Vzz_1e21_V_per_m2": 2.76, "asymmetry": 0.02, "isotope": "2H", "quadrupole_coupling_size_MHz": 0.191, "highest_NQR_line_MHz": 0.144}, "H31": {"Vzz_1e21_V_per_m2": 2.76, "asymmetry": 0.03, "isotope": "2H", "quadrupole_coupling_size_MHz": 0.191, "highest_NQR_line_MHz": 0.144}, "H32": {"Vzz_1e21_V_per_m2": 2.7, "asymmetry": 0.08, "isotope": "2H", "quadrupole_coupling_size_MHz": 0.186, "highest_NQR_line_MHz": 0.143}, "H33": {"Vzz_1e21_V_per_m2": 2.8, "asymmetry": 0.03, "isotope": "2H", "quadrupole_coupling_size_MHz": 0.193, "highest_NQR_line_MHz": 0.146}, "H34": {"Vzz_1e21_V_per_m2": 2.78, "asymmetry": 0.03, "isotope": "2H", "quadrupole_coupling_size_MHz": 0.192, "highest_NQR_line_MHz": 0.146}, "H35": {"Vzz_1e21_V_per_m2": 2.78, "asymmetry": 0.02, "isotope": "2H", "quadrupole_coupling_size_MHz": 0.192, "highest_NQR_line_MHz": 0.145}, "H36": {"Vzz_1e21_V_per_m2": 2.89, "asymmetry": 0.05, "isotope": "2H", "quadrupole_coupling_size_MHz": 0.2, "highest_NQR_line_MHz": 0.152}, "H37": {"Vzz_1e21_V_per_m2": 2.93, "asymmetry": 0.1, "isotope": "2H", "quadrupole_coupling_size_MHz": 0.203, "highest_NQR_line_MHz": 0.157}, "Si": {"Vzz_1e21_V_per_m2": 5.1, "asymmetry": 0.15}, "C1": {"Vzz_1e21_V_per_m2": 0.66, "asymmetry": 0.16}, "C2": {"Vzz_1e21_V_per_m2": 0.49, "asymmetry": 0.47}, "C3": {"Vzz_1e21_V_per_m2": 1.01, "asymmetry": 0.97}, "C4": {"Vzz_1e21_V_per_m2": -1.47, "asymmetry": 0.38}, "C5": {"Vzz_1e21_V_per_m2": -2.89, "asymmetry": 0.43}, "C6": {"Vzz_1e21_V_per_m2": 1.27, "asymmetry": 0.66}, "C7": {"Vzz_1e21_V_per_m2": 3.53, "asymmetry": 0.39}, "C8": {"Vzz_1e21_V_per_m2": 0.62, "asymmetry": 0.83}, "C9": {"Vzz_1e21_V_per_m2": -1.65, "asymmetry": 0.23}, "C10": {"Vzz_1e21_V_per_m2": 0.52, "asymmetry": 0.75}, "C11": {"Vzz_1e21_V_per_m2": 1.64, "asymmetry": 0.54}, "C12": {"Vzz_1e21_V_per_m2": 5.04, "asymmetry": 0.07}, "C13": {"Vzz_1e21_V_per_m2": -1.05, "asymmetry": 0.86}, "C14": {"Vzz_1e21_V_per_m2": 4.71, "asymmetry": 0.3}, "C15": {"Vzz_1e21_V_per_m2": 3.57, "asymmetry": 0.6}, "C16": {"Vzz_1e21_V_per_m2": 0.72, "asymmetry": 0.38}, "C17": {"Vzz_1e21_V_per_m2": 3.46, "asymmetry": 0.27}, "C18": {"Vzz_1e21_V_per_m2": -2.26, "asymmetry": 0.37}, "C19": {"Vzz_1e21_V_per_m2": 3.2, "asymmetry": 0.1}, "C20": {"Vzz_1e21_V_per_m2": 3.14, "asymmetry": 0.23}, "C21": {"Vzz_1e21_V_per_m2": 0.51, "asymmetry": 0.49}, "C22": {"Vzz_1e21_V_per_m2": 4.67, "asymmetry": 0.07}, "C23": {"Vzz_1e21_V_per_m2": 3.79, "asymmetry": 0.05}, "C24": {"Vzz_1e21_V_per_m2": 2.91, "asymmetry": 0.12}, "C25": {"Vzz_1e21_V_per_m2": 0.56, "asymmetry": 0.18}, "C26": {"Vzz_1e21_V_per_m2": -1.74, "asymmetry": 0.13}, "O1": {"Vzz_1e21_V_per_m2": 17.0, "asymmetry": 0.71, "isotope": "17O", "quadrupole_coupling_size_MHz": 10.5, "highest_NQR_line_MHz": 2.91}, "O2": {"Vzz_1e21_V_per_m2": 16.8, "asymmetry": 0.38, "isotope": "17O", "quadrupole_coupling_size_MHz": 10.4, "highest_NQR_line_MHz": 3.03}, "O3": {"Vzz_1e21_V_per_m2": 11.8, "asymmetry": 0.1, "isotope": "17O", "quadrupole_coupling_size_MHz": 7.29, "highest_NQR_line_MHz": 2.18}, "O4": {"Vzz_1e21_V_per_m2": -18.4, "asymmetry": 0.4, "isotope": "17O", "quadrupole_coupling_size_MHz": 11.4, "highest_NQR_line_MHz": 3.31}, "O5": {"Vzz_1e21_V_per_m2": 11.8, "asymmetry": 0.21, "isotope": "17O", "quadrupole_coupling_size_MHz": 7.33, "highest_NQR_line_MHz": 2.18}, "O6": {"Vzz_1e21_V_per_m2": -18.6, "asymmetry": 0.43, "isotope": "17O", "quadrupole_coupling_size_MHz": 11.5, "highest_NQR_line_MHz": 3.34}, "S": {"Vzz_1e21_V_per_m2": 1.71, "asymmetry": 0.65, "isotope": "33S", "quadrupole_coupling_size_MHz": 2.87, "highest_NQR_line_MHz": 1.53}, "Cl": {"Vzz_1e21_V_per_m2": 37.9, "asymmetry": 0.1, "Vzz_axis": "towards a neighbouring C", "isotope": "35Cl", "quadrupole_coupling_size_MHz": 74.9, "highest_NQR_line_MHz": 37.5}}}, "ground_state": {"method": "r²SCAN+rVV10", "program": "dft", "energy_above_hull_meV_per_atom": 223, "magnetic_order": "none"}, "notes_on_the_results": {"notes": ["By Löwdin's projections, Cl's p orbital along the axis of Vzz holds 1.25 electrons, and the two across it 1.94 each on average. These counts move charge from anions to cations, so they compare only between sites with like neighbours, and to about 0.03 electron. In our tests such counts followed large changes of a gradient, but not always those of about 10%.", "Where the asymmetry is near 1, Vzz's sign and axis say little.", "The remaining notes are on the crystal's structure and ground state.", "Its volume ends 5% smaller than in the measured structure from which it began. The calculation leaves out thermal and zero-point expansion."]}, "run_times": {"this_property": ["r²SCAN+rVV10 single point with electric field gradients (72 atoms, 72 k-points): 54 s on 16 vCPUs (AMD EPYC).", "r²SCAN+rVV10 single point (72 atoms, 72 k-points): 90 s on 16 vCPUs (Intel Xeon).", "Together these used 38 vCPU-minutes."]}}